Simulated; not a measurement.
{"formula": "Na3SiO3(OH)·H2O", "space_group": "P2_1/c", "property": "band gap under pressure", "method": {"name": "r²SCAN, from cells of slightly less and more volume with the shape and atoms relaxed, at 0 K", "program": "dft", "known_error": "In our tests of r²SCAN on nine mostly stiff crystals without moments, the gap's dE/d ln V was on average 1.0 eV from the measured one and its dE/dP 7 meV per GPa, though a soft crystal's error per GPa can be many times that."}, "notes": ["The remaining notes are on the crystal's structure and ground state.", "The gap in r²SCAN is typically 20 to 30% too narrow, by our tests."], "values": {"gap_slope_with_pressure_meV_per_GPa": 110, "gap_slope_with_log_volume_eV": -5.69, "least_direct_gap_slope_with_log_volume_eV": -5.77, "hydrostatic_bulk_modulus_GPa": 51.8}, "structure": {"cell": {"a": 7.826, "b": 5.939, "c": 11.108, "beta": 105.38}, "sites": [["Na", "4e", 0.0204, 0.2437, 0.0607], ["Na", "4e", 0.2459, 0.0127, 0.8331], ["Na", "4e", 0.3999, 0.1923, 0.5671], ["H", "4e", 0.0136, 0.6165, 0.1726], ["H", "4e", 0.158, 0.026, 0.285], ["H", "4e", 0.4257, 0.0944, 0.3314], ["Si", "4e", 0.3095, 0.7092, 0.636], ["O", "4e", 0.0704, 0.1511, 0.2768], ["O", "4e", 0.1892, 0.5627, 0.1084], ["O", "4e", 0.2309, 0.5126, 0.537], ["O", "4e", 0.3355, 0.6384, 0.7817], ["O", "4e", 0.4873, 0.2275, 0.3819]], "relaxed_in": "r²SCAN", "starting_structure": "a measured one from the Crystallography Open Database"}, "ground_state": {"method": "r²SCAN", "program": "dft", "energy_above_hull_meV_per_atom": 1, "band_gap_eV": 4.66, "magnetic_order": "none"}, "notes_on_the_results": {"notes": ["With 2% less and more volume (steps of 0.02 in ln V), and the shape and atoms relaxed, the pressure changes by +1.08 and −0.99 GPa, which is a bulk modulus of 51.8 GPa. Each 1% of volume changes a by 0.26%, b by 0.22% and c by 0.50%, and the angles too.", "The r²SCAN gap changes by +115 meV when squeezed and by −113 meV when stretched, so dE/d ln V is −5.69 eV and dE/dP is 109.7 meV per GPa.", "The least direct gap changes by +116 meV when squeezed and by −114 meV when stretched, so its dE/d ln V is −5.77 eV and its dE/dP is 111.3 meV per GPa."]}, "run_times": {"this_property": ["r²SCAN relaxation in a fixed cell, 7 runs (48 atoms, 80 k-points): from 19 s (2 steps) to 56 s (6 steps) on 16 vCPUs (AMD EPYC), summing to 4.6 min.", "r²SCAN single point with band energies, 3 runs (48 atoms, 24 k-points, bands at 42 k-points): 16 to 17 s each on 16 vCPUs (AMD EPYC), summing to 49 s.", "Together these used 87 vCPU-minutes."]}}